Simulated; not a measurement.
{"fragment": "Al(CH3CH(CH2)CH3)2(acac)", "formula": "AlC13H25O2", "abbreviations": {"CH3CH(CH2)CH3": "isobutyl, C4H9", "acac": "acetylacetonate, C5H7O2"}, "face": "CoAl(110)", "about": "Part of a network of reactions for the thermal atomic layer deposition of CoAl on itself. The slab was cut from the crystal at rev-vdW-DF2's lattice (a = 2.839 Å), and is 6.2 Å thick, with its lowest 50% of atoms held and Al and Co outermost. It's the face that NiAl and RhAl have lowest in rev-vdW-DF2, and its surface energy is 5% above that of CoAl's own lowest, (210), at the middle of the film's range of chemical potentials. In rev-vdW-DF2's tests of this slab with Cl, CO and an adatom, a finer k-mesh than the energies' moved an energy of adsorption by up to 0.02 eV (0.8%), a wider cell (where the site was the same) by 0.006 eV (0.3%), and more held layers by 0.04 eV (1.9%), where the percentages are of those energies' mean size. The clean slab has no moment in rev-vdW-DF2, but r²SCAN+rVV10 has a magnetic state that is 41 meV an atom lower, which isn't used.", "method": "Plane-wave PAW DFT. rev-vdW-DF2 made the structures and vibrations, from starts that learned potentials proposed, and r²SCAN+rVV10, optB88-vdW and RPBE are single points on those structures. optB88-vdW is close kin to rev-vdW-DF2, so their agreement shows little, and RPBE has no dispersion, so it binds large fragments too weakly. A star marks what is adsorbed. Each fragment is alone in its cell on a clean face, where a film that grows is crowded and rough. Energies are electronic, with no zero-point energy unless they say so. The slab is Al56Co56, with its lowest 56 atoms held, in a cell of 1.60 nm² by 27.5 Å, with a dipole correction. Its k-mesh is 2×2 shifted for structures and 2×2 shifted for energies, which are extrapolated from a Gaussian smearing of 0.2 eV. Each energy had a search for lower electronic states. rev-vdW-DF2's also tested for a magnet, and the other methods have spin only where it found one. Free molecules and solids were relaxed in rev-vdW-DF2 too, in cells and meshes of their own, and each method has one cutoff for them and the slab. Atoms count as bonded within 1.22 times the sum of their covalent radii plus 0.1 Å, and hollows of different stacking aren't told apart. Wavenumbers are with the slab held still, so by the reduced mass the stretch of a bond to one of its atoms is too low, by up to about half where that atom is much the lighter.", "search": "The learned potential PET-MAD relaxed 112 starts, which were made by docking it at random sites. It then tried 96 changes to the lowest. Another learned potential relaxed 144 more starts. DFT relaxed 4 of the proposed structures.", "known_errors": ["Against 9 binding energies of H, O and small molecules on Ru, Rh and Ir, derived from measurements, the mean absolute error was 0.33 eV (29% of the mean size) in rev-vdW-DF2, 0.49 (43%) in r²SCAN+rVV10, 0.33 (29%) in optB88-vdW and 0.29 (25%) in RPBE. In rev-vdW-DF2, all of them were too strong. RPBE's error is mostly that of NH₃ and two alkanes, which it binds too weakly or not at all. In rev-vdW-DF2, 7 differences between them of over 0.2 eV (0.61 on average) were 25% off, and 100% had the right sign. So rev-vdW-DF2 missed our pass mark (0.2 eV and 25%, with differences under 50% off and 85% right in sign). Trends between faces are barely tested. No measured case had a halogen, a precursor or a large ligand, or was on Mo or a compound.", "In all 26 whole reactions that were checked against tabulated enthalpies (of metal halides, carbonyls and RuO₄), all four methods put the way from the gaseous precursor to the film too far uphill, by a mean 1.6 to 1.9 eV a molecule (47% to 57% of the mean size). Their spread doesn't show this error, and how it's shared among the steps is unknown.", "A random 75 early fragments were searched again, about three times as hard and from another seed. In rev-vdW-DF2 that found a state over 0.1 eV lower (3% of a mean formation energy) in 6 of them, by at most 0.8 eV. The larger ones among them had had about 50 to 65 starts on PET-MAD, where later ones have 112."], "first_starts_that_became_something_else_on_PET-MAD": {"Al(CH3CH(CH2)CH3)(acac)* + CH3CH(CH2)CH3*": 5, "Al(CH3C(O)CC(CH3)O)(CH3CH(CH2)CH3)2* + H*": 3, "Al(CH3CH(CH2)CH3)2* + acac*": 2, "Al(CH3C(O)CHC(CH2)O)(CH3CH(CH2)CH3)2* + H*": 1}, "adsorption_energy_eV": {"reaction": "Al(CH3CH(CH2)CH3)2(acac)(g) → Al(CH3CH(CH2)CH3)2(acac)*", "rev-vdW-DF2": -2.07, "r²SCAN+rVV10": -2.36, "optB88-vdW": -2.08, "RPBE": 0.73, "range": "3.09 eV, 171% of their mean size (0.29 eV without RPBE)", "signs": "differ, but only by RPBE's"}, "formation_energy_eV": {"reaction": "Al(solid) + 13 CH4(g) + 2 H2O(g) → Al(CH3CH(CH2)CH3)2(acac)* + 15.5 H2(g)", "rev-vdW-DF2": 6.48, "r²SCAN+rVV10": 7.41, "optB88-vdW": 6.06, "RPBE": 11.65, "range": "5.59 eV, 71% of their mean size (1.35 eV without RPBE)", "signs": "agree"}, "desorption": {"about": "Whole, by detailed balance with an ideal gas, assuming that every collision sticks with no barrier, on 15 sites a nm². It may react sooner. The adsorbate's atoms vibrate harmonically on a rigid slab, with imaginary modes and those under 50 cm⁻¹ raised to that, which understates the entropy of what is loosely bound.", "°C": [200, 300, 400], "rev-vdW-DF2_zero_point_change_on_adsorbing_eV": -0.06, "free_energy_of_adsorption_at_10_Pa_eV": {"rev-vdW-DF2": [-0.39, -0.03, 0.33], "r²SCAN+rVV10": [-0.68, -0.32, 0.04], "optB88-vdW": [-0.4, -0.04, 0.33]}, "log10_rate_constant_per_s": {"rev-vdW-DF2": [-0.5, 3.4, 6.1], "r²SCAN+rVV10": [-3.6, 0.9, 4.0], "optB88-vdW": [-0.6, 3.4, 6.1], "range": [3.1, 2.5, 2.1]}, "unbound_at_this_structure_or_too_weakly_bound_for_a_rate_in": ["RPBE"]}, "in_rev-vdW-DF2": {"bonded": "H to 1 Co; C to 1 Co (×2); O to 1 Al (×2); C to 1 Al and 1 Co", "bonds_to_the_slab_Å": {"H17–Co(s)": [1.75], "C32–Co(s)": [2.01], "O33–Al(s)": [1.95], "C34–Co(s)": [2.09], "C36–Co(s)": [2.05], "C36–Al(s)": [2.49], "O41–Al(s)": [1.91]}, "own_bonds_Å": {"Al1–C2": 1.98, "C2–C5": 1.54, "C5–C7": 1.53, "C5–C11": 1.53, "Al1–C15": 1.99, "C15–H17": 1.17, "C15–C18": 1.53, "C18–C20": 1.53, "C18–C24": 1.53, "C28–C32": 1.51, "Al1–O33": 1.85, "C32–O33": 1.45, "C32–C34": 1.45, "C34–C36": 1.49, "C36–C37": 1.52, "Al1–O41": 1.86, "C36–O41": 1.47}, "bader_charge_e": -1.44, "bader_charges_e": {"Al1": 2.37, "C2": -0.67, "C5": 0.09, "C7": 0.03, "C11": 0.02, "C15": -0.65, "C18": 0.07, "C20": 0.01, "C24": 0.02, "C28": 0.02, "C32": 0.26, "O33": -1.39, "C34": -0.19, "C36": 0.24, "C37": 0.03, "O41": -1.39}, "work_function_eV": {"clean": 5.01, "with_it": 4.42}, "d_band_centre_of_the_bonded_atoms_when_clean_eV": -0.72, "largest_move_of_a_slab_atom_Å": 0.21, "wavenumbers_cm-1": "26 37 39 68 88 89 100 104 107 123 133 147 170 180 204 217 224 237 248 250 265 281 287 303 309 317 343 362 366 387 409 417 419 441 478 511 538 553 557 583 643 655 704 727 741 754 807 819 871 891 899 900 929 934 939 942 956 980 997 998 1010 1012 1024 1053 1092 1113 1149 1151 1163 1166 1185 1191 1200 1291 1304 1309 1313 1343 1346 1349 1350 1353 1356 1368 1372 1390 1402 1416 1420 1422 1427 1433 1435 1441 1445 1448 1453 1456 2260 2769 2862 2879 2889 2896 2909 2914 2920 2923 2926 2928 2951 2954 2977 2979 2982 2989 2990 2993 2996 2998 3000 3003 3023", "poses_and_their_eV_above_it_on_the_structures_mesh": [["H to 1 Co; C to 1 Co (×2); O to 1 Al (×2); C to 1 Al and 1 Co", 0.0], ["C to 1 Al and 1 Co; O to 1 Al (×2); C to 1 Co (×2)", 0.05]], "structure_Å": "Al1 0.00 0.00 3.03; C2 0.52 -0.43 4.88; H3 1.13 -1.35 4.89; H4 1.21 0.37 5.21; C5 -0.61 -0.58 5.93; H6 -1.23 0.34 5.90; C7 -0.04 -0.71 7.34; H8 0.59 -1.61 7.43; H9 0.58 0.16 7.60; H10 -0.84 -0.79 8.09; C11 -1.52 -1.77 5.61; H12 -0.96 -2.71 5.69; H13 -2.36 -1.83 6.32; H14 -1.94 -1.71 4.60; C15 -1.18 1.48 2.44; H16 -0.45 2.24 2.09; H17 -1.65 0.89 1.54; C18 -2.35 2.15 3.16; H19 -2.87 2.83 2.45; C20 -3.38 1.14 3.65; H21 -2.95 0.49 4.44; H22 -4.26 1.64 4.07; H23 -3.72 0.49 2.83; C24 -1.82 3.04 4.29; H25 -1.26 2.45 5.04; H26 -1.14 3.81 3.90; H27 -2.64 3.54 4.81; C28 0.17 -3.68 2.67; H29 0.06 -3.40 3.74; H30 -0.79 -4.11 2.34; H31 0.94 -4.46 2.59; C32 0.53 -2.44 1.87; O33 -0.54 -1.47 2.03; C34 1.92 -2.04 1.84; H35 2.60 -2.79 2.28; C36 2.51 -0.68 1.81; C37 3.54 -0.39 2.89; H38 4.36 -1.13 2.86; H39 3.99 0.60 2.75; H40 3.07 -0.44 3.89; O41 1.43 0.31 1.88; Co(s) -1.27 1.02 -0.16; Co(s) 1.13 -2.45 -0.05; Al(s) -1.20 -1.47 0.19; Al(s) 1.09 0.28 0.01; Co(s) 3.34 -0.73 -0.06"}, "run_times": ["a search for a fragment's poses with the learned potential PET-MAD (153 atoms): 2,044 s on 16 vCPUs (AMD EPYC).", "relaxations with a learned potential, and not DFT (153 atoms): 40 s on one shared H100.", "rev-vdW-DF2 relaxation of a slab, 5 runs (112 to 153 atoms): 90 to 535 s each on 16 vCPUs (AMD EPYC).", "rev-vdW-DF2 single point on a slab, with a search for lower electronic states, 3 runs (112 to 153 atoms): 52 to 1,877 s each on 16 vCPUs (AMD EPYC).", "r²SCAN+rVV10 single point on a slab, with a search for lower electronic states, 2 runs (112 to 153 atoms): 224 to 1,108 s each on 16 vCPUs (AMD EPYC, Intel Xeon).", "optB88-vdW single point on a slab, with a search for lower electronic states, 2 runs (112 to 153 atoms): 51 to 205 s each on 16 vCPUs (AMD EPYC, Intel Xeon).", "RPBE single point on a slab, with a search for lower electronic states, 2 runs (112 to 153 atoms): 48 to 65 s each on 16 vCPUs (AMD EPYC, Intel Xeon).", "rev-vdW-DF2 force constants of an adsorbate by finite differences in the DFT code, 7 runs (153 atoms): 771 to 3,176 s each on 16 vCPUs (AMD EPYC, Intel Xeon)."]}